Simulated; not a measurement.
{"formula": "InP", "space_group": "F-43m", "property": "point defect", "of": {"defect": "Te on P's site"}, "method": {"name": "r²SCAN+rVV10 supercell at one k-point, searched from several starting structures in PBEsol, corrected for its size, and set against HSE06's band edges, with the energies of the states that are stable or nearly so from a larger supercell of 128 atoms", "program": "VASP 6.6.1, with our DFT code for the band edges and the permittivity, and pydefect 0.10.1 for the correction", "known_error": "This sort of defect wasn't checked systematically, but donors' levels deeper than 0.1 eV were 0.4 eV from measured ones on average, and anion vacancies' 0.6 eV; formation energies were 0.5 eV off for Schottky and Frenkel pairs, nearly all in halides, and a like calculation of neutral oxygen vacancies was 0.8 eV off; those tests had no larger supercell."}, "notes": ["Charges from +1 to −1 were calculated, in a supercell of 54 atoms whose images lie 12.5 Å apart. There, at one mean-value k-point, away from Γ, VASP relaxed ten defect structures with PBEsol, and then, with r²SCAN+rVV10, the best at each charge that the defect held. A relaxation stops, often at its first step in the second functional, once it is predicted to gain under 4 meV more in the first or 8 meV in the second, and that gain is counted. One that runs out of steps may have up to 50 meV left. The size correction (after Kumagai and Oba) uses a static permittivity of 12.5.", "A DX centre isn't ruled out, since the search has missed that deep state of charge −1 in other such donors. Only the nearest neighbours are listed, so longer bonds may be left out."], "caution": "Some of these results are doubtful; see the notes after them.", "values": {"host_band_gap_eV": 1.42, "stable_charges": [1, 0], "further_charges_may_be_stable": true, "transition_levels": [{"charges": "+1/0", "above_valence_band_eV": 1.41, "below_conduction_band_eV": 0.01, "kind": "shallow donor"}], "formation_energy_with_fermi_level_at_valence_band_top_eV": {"+1": -0.57, "0": 0.84}, "formation_energy_with_fermi_level_in_mid_gap_eV": 0.14, "growth_for_these_energies": {"favours_the_defect": "most", "chemical_potentials_from_elements_at_0_K_eV": {"Te": -0.87, "P": -0.7}, "in_equilibrium_with": ["solid InTe (structure by analogy)"]}}, "measured": ["Measured on InP (F-43m): defect level below the conduction band 8 meV (for Te, donor).", "Measured on InP (F-43m): defect level below the conduction band 7 meV (for Te, donor).", "Measured on InP (F-43m): defect level below the conduction band 7 meV, or 0.007 eV (for Te, donor).", "Measured on InP (F-43m): defect level below the conduction band 8 meV, or 0.008 eV (for Te, donor)."], "structure": {"cell": {"a": 5.886}, "sites": [["In", "4a", 0, 0, 0], ["P", "4c", 0.25, 0.25, 0.25]], "relaxed_in": "r²SCAN+rVV10", "starting_structure": "a measured one from the Crystallography Open Database"}, "ground_state": {"method": "r²SCAN+rVV10", "program": "our DFT code", "energy_above_hull_meV_per_atom": 0, "magnetic_order": "none"}, "notes_on_the_results": {"notes": ["Aligned by the mean electrostatic potential, HSE06's valence-band top lies 0.23 eV below r²SCAN+rVV10's, and its conduction-band bottom 0.12 eV above r²SCAN+rVV10's, whose gap is 1.06 eV with the supercell's settings. Unless it is said below, a deep level stays put while those edges move, so its depth changes by that edge's shift.", "With r²SCAN+rVV10, VASP also relaxed the states that are stable or nearly so in a larger supercell, of 128 atoms whose images lie 16.6 Å apart, and corrected them likewise. That changed their energies by −0.04 eV at +1. The results include those changes, while the structures and any other state's energy are the first cell's. Counting from the valence-band top, the first cell alone gave (+1/0) shallow, under 0.01 eV from the conduction-band bottom by a hydrogen-like model.", "The level (+1/0) is shallow: no deeper state of its electron was found by a search that began in PBEsol, and a hydrogen-like model with a calculated band mass of 0.097 free-electron masses binds it by under 0.01 eV.", "At a charge of +1, it has 4 In at 2.82 Å, where P had 4 In at 2.55 Å.", "With the Fermi level at the valence-band top, the formation energy is 3.66 eV at a charge of −1. By these runs that charge is never stable, and in a larger cell the defect may not keep it.", "With the Fermi level less than 0.57 eV above the valence-band top its energy is below zero, so it would form until it had pushed the Fermi level back.", "The remaining notes are on the crystal's structure and ground state.", "At its size, the gap in r²SCAN+rVV10 is typically 20 to 40% too narrow, by our tests, and can be under half the real one."]}, "run_times": {"this_property": ["Our DFT code, r²SCAN single point, 2 runs (2 atoms): 2 s (6×6×6 k-mesh) and 3 s (9×9×9 k-mesh) on 4 vCPUs (Intel Xeon).", "Our DFT code, r²SCAN single point with band energies, 3 runs (2 atoms): from 4 s (7×7×7 k-mesh, bands at 4 k-points) to 7 s (6×6×6 k-mesh, bands at 45 k-points) on 4 vCPUs, summing to 17 s.", "Our DFT code, HSE06 single point with band energies (2 atoms, 7×7×7 k-mesh, bands at 2 k-points): 11 s on 16 vCPUs (AMD EPYC).", "Our DFT code, r²SCAN DFPT Γ-point phonons, permittivity and Born charges with their ground state (2 atoms, 432 k-points, 2,000-point k-mesh for the density and further k-points of its own for the field's response): 14 s on 4 vCPUs (AMD EPYC).", "pydefect, finite-size charge corrections, 11 runs: 2 s each on 4 vCPUs (Intel Xeon), summing to 22 s.", "Its runs, timed or not, include those on the perfect crystal, and any on an element, but not those behind its hull of competing phases."]}}